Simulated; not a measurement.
{"formula": "Y2SiO4Se", "space_group": "Pbcm", "property": "Seebeck coefficient against doping and temperature", "of": {"carriers": "electrons"}, "method": {"name": "Boltzmann equation at a constant relaxation time, on r²SCAN's bands with spin–orbit coupling", "program": "The DFT code and BoltzTraP2 26.3.1", "known_error": "In our only tests with gaps over 1 eV in r²SCAN, on three oxides and TiCoSb, whose gaps reach 2.2 eV, it fell short of all 14 measured coefficients, typically by a third. Our checks add no k-points between the lines that a note describes, so a value can occasionally be off by several times what they show, above all where many bands cross near an edge, as in a supercell."}, "notes": ["Each mass is that of one parabolic band with as many electrons and the same conductivity or Seebeck coefficient.", "The values without an axis are for grains of all orientations side by side.", "While one sign of carrier conducts, the coefficient depends on how the relaxation time changes with energy, and not on its length. The second set of values has scattering in proportion to the density of states, which in doped crystals missed measurements by more, nearly always falling short, and sometimes had the wrong sign.", "Doping only moves the Fermi level in the static crystal's bands, which is crude at 10²¹ per cm³. Phonon drag and polarons are left out, and whether the crystal can be so doped or so heated isn't calculated.", "The remaining notes are on the crystal's structure and ground state.", "The gap in r²SCAN is typically 20 to 30% too narrow, by our tests."], "caution": "Some of these results are doubtful; see the notes after them.", "values": {"net_doping_per_cm3": [1e+18, 1e+19, 1e+20, 1e+21], "seebeck_coefficient_microvolt_per_K": {"300 K": [-606, -408, -219, -83], "600 K": [-708, -510, -314, -139], "900 K": [-761, -563, -366, -177]}, "seebeck_coefficient_with_scattering_by_density_of_states_microvolt_per_K": {"300 K": [-552, -355, -163, -27], "600 K": [-635, -437, -241, -70], "900 K": [-690, -492, -295, -110]}, "seebeck_coefficient_by_axis_microvolt_per_K": {"a": {"300 K": [-586, -388, -197, -48], "600 K": [-670, -472, -276, -99], "900 K": [-724, -525, -328, -143]}, "b": {"300 K": [-655, -457, -264, -116], "600 K": [-756, -558, -361, -170], "900 K": [-792, -593, -395, -197]}, "c": {"300 K": [-620, -423, -235, -95], "600 K": [-727, -529, -333, -152], "900 K": [-777, -579, -382, -191]}}, "conductivity_over_relaxation_time_1e18_per_ohm_m_s": {"300 K": [0.017, 0.17, 1.7, 15], "600 K": [0.015, 0.15, 1.5, 13], "900 K": [0.012, 0.12, 1.2, 10]}, "conductivity_over_relaxation_time_by_axis_1e18_per_ohm_m_s": {"a": {"300 K": [0.03, 0.29, 2.8, 18], "600 K": [0.02, 0.2, 2.0, 14], "900 K": [0.014, 0.14, 1.3, 10]}, "b": {"300 K": [0.0081, 0.082, 0.9, 13], "600 K": [0.011, 0.11, 1.1, 12], "900 K": [0.011, 0.11, 1.1, 10]}, "c": {"300 K": [0.013, 0.13, 1.3, 14], "600 K": [0.013, 0.13, 1.3, 13], "900 K": [0.011, 0.11, 1.1, 11]}}, "fermi_level_above_the_conduction_band_bottom_eV": {"300 K": [-0.12, -0.06, 0.01, 0.13], "600 K": [-0.29, -0.18, -0.05, 0.1], "900 K": [-0.51, -0.33, -0.15, 0.06]}, "conductivity_mass_in_electron_masses": {"300 K": [1.7, 1.7, 1.7, 1.9], "600 K": [1.9, 1.9, 1.9, 2.2], "900 K": [2.4, 2.4, 2.4, 2.7]}, "seebeck_mass_in_electron_masses": {"300 K": [2.4, 2.4, 2.4, 2.9], "600 K": [2.6, 2.6, 2.7, 2.7], "900 K": [2.6, 2.6, 2.6, 2.6]}, "highest_power_factor_over_relaxation_time_1e10_W_per_m_K2_s": {"300 K": 11, "600 K": 25, "900 K": 33}, "doping_at_that_power_factor_per_cm3": {"300 K": 6e+20, "600 K": 8e+20, "900 K": 1e+21}, "seebeck_coefficient_at_that_power_factor_microvolt_per_K": {"300 K": -107, "600 K": -158, "900 K": -177}, "gap_of_these_bands_eV": 3.03}, "structure": {"cell": {"a": 6.01, "b": 6.942, "c": 10.796}, "sites": [["Y", "4c", 0.1082, 0.25, 0], ["Y", "4d", 0.3688, 0.5292, 0.25], ["Si", "4c", 0.6128, 0.25, 0], ["O", "8e", 0.2244, 0.5693, 0.0315], ["O", "8e", 0.4467, 0.2396, 0.6201], ["Se", "4d", 0.0751, 0.8738, 0.25]], "relaxed_in": "r²SCAN", "starting_structure": "a calculated one from the Open Quantum Materials Database"}, "ground_state": {"method": "r²SCAN", "program": "dft", "energy_above_hull_meV_per_atom": 0, "magnetic_order": "none"}, "notes_on_the_results": {"notes": ["The bands have a gap of 3.03 eV, against a gap of 3.04 eV without spin–orbit coupling.", "Within 0.3 eV of their bottom, the conduction bands have minima at the zone-boundary point k = (0.5, 0, 0) (one valley), at Γ (one valley, 0.07 eV higher), at Γ (one valley, 0.11 eV higher), at the zone-boundary point k = (0.5, 0.5, 0.5) (one valley, shared by 2 bands, 0.26 eV higher) and further off at other points. Here k is in the reciprocal axes of the conventional cell. Valleys with a barrier of under 15 meV between them count as one. Where two bands cross, the interpolation can make the crossing look like a valley.", "The sums count the calculated bands' states within 1.2 eV of the band edges, with BoltzTraP2's limit on the Fermi function's argument (fd._FD_XMAX) set to 60. For the second set, our script finds the mean squared velocity at each energy in bins of 0.005 meV, on up to eight randomly shifted k-meshes.", "BoltzTraP2 interpolated the bands from 333 k-points that symmetry leaves distinct, and misses further points near the edges by about 1 meV. The crystal's lattice planes lie up to 10.8 Å apart, so each k-point near a band edge was put on a line of 12 across the zone, at right angles to those planes. As a check, the sums were repeated with lines of half as many, and with a Fourier series that is smoother from one line to the next, each time with other random shifts. That changes the given tables of Seebeck coefficients and conductivities by 5% or less, with a coefficient's size taken as at least 86 μV/K and at most 500.", "The highest power factor is sought among the dopings of 10¹⁷ to 10²¹ per cm³ that give the coefficient the carriers' own sign, and leave the Fermi level within 0.5 eV of the gap. At 900 K it is still rising at one of those limits."]}, "run_times": {"this_property": ["r²SCAN+SOC single point with band energies, 3 runs (32 atoms, 24 k-points): from 67 s (bands at 24 k-points) to 3.2 min (bands at 113 k-points) on 16 vCPUs (Intel Xeon), summing to 6.6 min.", "r²SCAN+SOC single point with band energies (32 atoms, 24 k-points, bands at 139 k-points): 2.0 min on 16 vCPUs (Intel Xeon).", "BoltzTraP2, band interpolation and Boltzmann transport, 3 runs (32 atoms, 19 bands): from 17 s (240 irreducible k-points) to 26 s (333 irreducible k-points) on 4 vCPUs (AMD EPYC), summing to 66 s.", "BoltzTraP2, band interpolation and search for valleys (32 atoms, 19 bands, 200 irreducible k-points): 4 s on 4 vCPUs (AMD EPYC).", "Together these used 2.4 vCPU-hours."]}}